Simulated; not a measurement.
{"formula": "Na5AgBr6", "space_group": "C2/m", "property": "band gap", "method": {"name": "HSE06, without phonons or spin–orbit coupling, but for the values that name the coupling", "program": "dft"}, "notes": ["Coordinates of k are in the reciprocal axes of the conventional cell."], "values": {"band_gap_eV": 4.25, "gap_type": "indirect", "valence_top_at": "zone-boundary point k = (0, 1, 0)", "conduction_bottom_at": "Γ", "least_direct_gap_eV": 4.44, "least_direct_gap_at": "Γ", "band_gap_with_spin_orbit_eV": 4.22}, "structure": {"cell": {"a": 7.186, "b": 12.45, "c": 7.185, "beta": 109.44}, "sites": [["Na", "2a", 0, 0, 0], ["Na", "4g", 0, 0.3338, 0], ["Na", "4h", 0, 0.1668, 0.5], ["Ag", "2d", 0, 0.5, 0.5], ["Br", "4i", 0.2525, 0, 0.747], ["Br", "8j", 0.248, 0.3349, 0.7486]], "relaxed_in": "r²SCAN+rVV10", "starting_structure": "a calculated one from the Alexandria database"}, "ground_state": {"method": "r²SCAN+rVV10", "program": "dft", "energy_above_hull_meV_per_atom": 7, "band_gap_eV": 3.49, "magnetic_order": "none"}, "notes_on_the_results": {"notes": ["The gap with spin–orbit coupling is HSE06's, less the 0.03 eV that the coupling takes from the gap in r²SCAN on this structure."], "on_the_method": {"known_error": "In our tests on ten ionic halides to which it gave 4 to 6 eV, HSE06 was 1.1 to 2.6 eV narrower than the measured band gap."}}, "run_times": {"this_property": ["HSE06 single point with band energies (12 atoms, 3×3×3 k-mesh, bands at 6 k-points): 17 s on 16 vCPUs (Intel Xeon).", "r²SCAN single point, 2 runs (12 atoms): 5 s (36 k-points) and 10 s (135 k-points) on 4 vCPUs (AMD EPYC).", "r²SCAN single point with band energies (12 atoms, 36 k-points, bands at 79 k-points): 7 s on 16 vCPUs (Intel Xeon).", "r²SCAN single point with band energies (12 atoms, 36 k-points, bands at 10 k-points): 6 s on 4 vCPUs (AMD EPYC).", "r²SCAN+SOC single point with band energies (12 atoms, 36 k-points, with a search for the band edges over many further k-points): 11 s on 16 vCPUs (Intel Xeon).", "Together these used 11 vCPU-minutes.", "Of these, the runs added for a study of the band edges with spin–orbit coupling (methods run: r²SCAN, r²SCAN+SOC) used 6.2 vCPU-minutes.", "A calculation may also rest on runs that weren't added for it."]}}